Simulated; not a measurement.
{"formula": "BaMoO4", "space_group": "I4_1/a", "property": "the gap in a hybrid made for molecules, with unscreened exchange at long range", "method": {"name": "a long-range corrected hybrid, starting from the crystal as relaxed in r²SCAN", "program": "dft", "settings": {"hybrid": "LC-wPBE"}, "run_in": "LC-ωPBE", "as_run": ["The DFT code calculated the crystal as relaxed in r²SCAN, with no atom moved, in LC-ωPBE, which has no exact exchange at short range and 100% at long range, on PBE."], "in_general": "CAM-B3LYP (Yanai et al., 2004) and LC-ωPBE (Vydrov and Scuseria, 2006) lack a crystal's screening. Spin–orbit coupling and zero-point motion are left out. Allowing for those, in our tests CAM-B3LYP's gaps were 1 to 3 eV too wide in semiconductors and main-group oxides, and LC-ωPBE's 4 to 5, reaching 5 and 7 with partly filled d shells. CAM-B3LYP was within about 1 eV in alkali halides and alkaline-earth fluorides. The DFT code gives the levels and the moments. Our own scripts find the band edges, taking levels between the k-mesh's points from a like hybrid of shorter range."}, "notes": ["The DFT code calculated the crystal as relaxed in r²SCAN, with no atom moved, in LC-ωPBE, which has no exact exchange at short range and 100% at long range, on PBE."], "values": {"band_gap_by_LC-ωPBE_in_eV": 11.17}, "structure": {"origin_choice": 2, "cell": {"a": 5.615, "c": 12.761}, "sites": [["Ba", "4a", 0, 0.25, 0.125], ["Mo", "4b", 0, 0.25, 0.625], ["O", "16f", 0.1209, 0.0177, 0.7025]], "relaxed_in": "r²SCAN", "starting_structure": "a measured one from the Crystallography Open Database"}, "notes_on_the_results": {"notes": ["Band gap (LC-ωPBE): 11.17 eV, direct, at Γ. r²SCAN's own gap is 4.51 eV, and direct."]}, "run_times": {"this_calculation": ["LC-ωPBE single point (12 atoms, 32 k-points): 19 s on 16 vCPUs (Intel Xeon).", "The DFT code, double-range-separated hybrid single point with band energies (12 atoms, 32 k-points, bands at 3 k-points): 35 s on 16 vCPUs (Intel Xeon).", "Together these used 14 vCPU-minutes."]}}